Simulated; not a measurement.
{"formula": "BPO4", "space_group": "I-4", "property": "refractive index and optical absorption", "method": {"name": "r²SCAN by independent particles, moved to HSE06's gap, without excitons, local fields, phonons or spin–orbit coupling", "program": "dft", "known_error": "In our tests on 54 crystals with direct gaps over 1.2 eV, it missed the refractive index measured below the gap by 3% on average, while Abbe numbers were about a quarter too high, and absorption near the edge was often only half the measured."}, "notes": ["The onsets share the error of HSE06's gap. In our tests on 19 crystals other than halides to which it gave over 6 eV, HSE06 missed the measured gap, mostly an edge of absorption, by 0.65 eV on average, and was usually too narrow.", "The remaining notes are on the crystal's structure and ground state.", "The gap in r²SCAN is typically 20 to 30% too narrow, by our tests."], "structure": {"cell": {"a": 4.352, "c": 6.659}, "sites": [["B", "2a", 0, 0, 0], ["P", "2c", 0, 0.5, 0.25], ["O", "8g", 0.1387, 0.2414, 0.1231]], "relaxed_in": "r²SCAN", "starting_structure": "a measured one from the Crystallography Open Database"}, "values": {"refractive_index_at_long_wavelengths": 1.58, "electronic_permittivity": 2.48, "refractive_index_at_589_nm": 1.58, "refractive_index_at_589_nm_by_polarisation": {"across c": 1.59, "along c": 1.58}, "birefringence_at_long_wavelengths": 0.012, "birefringence_at_589_nm": 0.013, "abbe_number": 100, "onset_of_direct_absorption_at_1_per_μm_eV": 10.48, "onset_above_band_gap_eV": 0.97, "onset_of_direct_absorption_at_10_per_μm_eV": 10.91, "direct_absorption_at_589_nm_per_μm": 0, "efficiency_of_an_ideal_solar_cell_0.5_μm_thick_by_direct_absorption_percent": 0.0}, "measured": ["The measured refractive index is 1.612, for light of 400 nm polarised along c (quoted by Kang et al., Physica Status Solidi (RRL) – Rapid Research Letters, 2018).", "The measured refractive index is 1.606, for light of 400 nm polarised in the basal plane (quoted by Kang et al., Physica Status Solidi (RRL) – Rapid Research Letters, 2018).", "The exciton's binding lowers it too, and only some calculations include that. It can lie above a calculated one where the gap is indirect or forbidden, or where it is read from a Tauc plot, which depends on the kind of transition that is assumed.", "An index that is measured with visible or near-infrared light lies above its long-wavelength limit, and the more so the nearer the light is to the gap.", "Measured: electronic permittivity 2.7 (tetragonal I-4, single crystal, in the basal plane, 300 K, FTIR reflectivity).", "Measured: refractive index 1.597 (high-cristobalite type, at 589 nm, mean index).", "Measured: refractive index 1.5947 (cristobalite type, at 589 nm, in the basal plane).", "Measured: refractive index 1.6013 (cristobalite type, at 589 nm, along c).", "Measured: refractive index 1.6117 (along c, extraordinary index at 400 nm).", "Measured: size of the birefringence 0.0052 (at 1014 nm).", "Measured: size of the birefringence 0.0056 (at 589 nm)."], "ground_state": {"method": "r²SCAN", "program": "dft", "energy_above_hull_meV_per_atom": 0, "magnetic_order": "none"}, "notes_on_the_results": {"notes": ["Every transition is moved up by 1.28 eV, which makes the least direct gap 9.75 eV, as in HSE06. The band gap in HSE06 is 9.52 eV, and without phonons nothing is absorbed between the two.", "The transition across r²SCAN's least direct gap, at Γ, is weak: its Kane energy 2|p|²/m is 0.15 eV, as a mean over polarisations (0.22 across c and 0.00 along c). That is summed over the 2 transitions within about 0.03 eV of the lowest. The first transition at that point whose mean Kane energy is 1 eV or more lies 0.87 eV higher.", "Direct absorption that is under 1 per μm, but can still matter in a thick piece, begins at the least direct gap of 9.75 eV.", "The polarisations' onsets lie close together: their spread, from where one reaches 1 per μm to where all do, is 0.03 eV.", "Up to 17 eV, the mean ε₂, smoothed, has peaks of 4.8 at 12.5 eV and 2.2 at 16.4 eV."]}, "run_times": {"this_property": ["HSE06 single point with band energies (6 atoms, 75 k-points, bands at 4 k-points): 9 s on 16 vCPUs (Intel Xeon).", "r²SCAN single point with independent-particle optics, 2 runs (6 atoms, 245 k-points): 8 s (1 k-point for the optics, 14 empty bands) and 15 s (19 empty bands) on 4 vCPUs (AMD EPYC).", "Together these used 3.9 vCPU-minutes."]}}